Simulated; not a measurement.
{"conductor": "Ru2Al3 (Os2Al3 type)", "space_group": "I4/mmm (139)", "shape": "a free-standing wire along [100]", "atoms_in_the_bare_cut's_repeat": "Al2Ru2", "nominal_diameter_nm_at_r²SCAN's_lattice": 0.47, "series": ["The wires of Ru2Al3 (Os2Al3 type) along [100]"], "about": "The ballistic conductance counts the channels that are open along the current, with the atoms at rest. It's the most that this perfect periodic structure could pass, with ideal contacts, and isn't a resistivity: a real line conducts far less once it's longer than a mean free path, and roughness can scatter its surface's states most.", "method": "Plane-wave PAW DFT in VASP, in r²SCAN, PBEsol and RPBE, at 450 eV, with the datasets Al and Ru_pv, about 11 Å of vacuum and no dipole correction. The structure is r²SCAN's, and in PBEsol and RPBE it's scaled evenly to that method's own bulk volume, without being relaxed again. The self-consistent run, which gives the work function, has a Gaussian smearing of 0.06 eV, and k-points that span 60 Å or more. In its fixed potential we took the bands and their slopes at 99 k-points in r²SCAN, on a mesh that is 7 times as fine near the Fermi level. Our own script then continued each level linearly across its cell of that mesh, found the chemical potential at 300 K, and averaged the number of open channels over the electrons' energies. The bulk's values are calculated likewise, along the same direction. The nominal diameter and cross-section are those of a cylinder that holds the conductor's atoms at the bulk's mean volume for an atom. The excess energy is at 0 K, over as much of the bulk crystal as its atoms make, with the rest as Ru metal. That is a lower bound, as the conductor may form a richer compound before it can stand beside that element. 1 fΩ m² is 10⁻¹⁵ Ω m², and one quantum is 77.5 µS.", "structure_found_by": "Of the round cuts of about this diameter through the crystal, we took the one that breaks the fewest bonds for its girth and keeps near the formula, by a count of bonds and not by DFT. It keeps r²SCAN's bulk lattice along its axis, in the shortest repeat. PBEsol relaxed all its atoms, both as cut and from a shaken start with no symmetry. The shaken one ended no lower, to within 4 meV, so r²SCAN then relaxed the other. Longer repeats and other packings weren't searched, so it needn't be the lowest form, and a real wire might reconstruct or break up. r²SCAN's relaxation has 0.1 eV of smearing, and k-points that span 80 Å or more. With those it also tried a start with parallel moments and one with mixed signs. No moment of 0.1 μB stayed that lowers the cell by 3 meV. r²SCAN's final run at that structure had no spin and a conductance along [100] of 1.48 per fΩ m². Another start ended in a different state, 0.4 meV lower, with a largest moment of 0.39 μB. We then relaxed the wire once more from that start, with k-points that span 150 Å and the final run's smearing, and with each stage taking the last one's density. On those k-points it ended 54 meV below the earlier structure, which wasn't relaxed again, and on the final run's it lay 59 meV below the first state. The results are all at this last structure, where the other methods start from its moments, and take a start from larger ones only if it ends over 3 meV lower. Another magnetic order may be lower still.", "tests": "Our sums gave free electrons' exact conductance within 1% in one, two and three dimensions, but they can miscount at a node or a small gap, usually upwards, unless the mesh there is very fine. Several metals' bulk conductances are within about 1% of those that a second code, our DFT code, gave by another method, and CoSi's and CuAl2's within 3%. A finer mesh moved most tested bulks' by at most about 1%. In six wires, of Cu, Ru, Mo, NiAl, CoSi and NbAs, a cutoff of 600 eV, 5 Å more vacuum or denser k-points in the self-consistent run moved r²SCAN's conductance by at most 1.3%, its excess energy by 0.2% and its work function by 0.09 eV (2%). Two other settings matter more. ", "lab_check": "The conductance hasn't been checked against measurements. The work functions missed our check, on 24 clean faces of ten elements, in films of 1.5 nm or more, against Derry, Kern and Worth's recommended values (as arXiv:1902.07811 quotes them). On average r²SCAN's were 0.28 eV (5.9%) off, PBEsol's 0.20 eV (4.2%) and RPBE's 0.41 eV (8.7%), mostly too low, where our mark was 5%. Their changes between faces were 38 to 43% off, against a mark of 35%, though about 89% had the right sign.", "doubts": ["Some of these results are doubtful; see the notes after them."], "results": {"r²SCAN": {"ballistic_conductance_along": {"[100]": {"in_quanta_of_2e2_over_h": 2.92, "per_area_of_the_cross_section_per_fOhm_m2": 1.29, "the_bulk's_per_fOhm_m2": 0.488, "over_the_bulk's": 2.64, "quanta_with_the_chemical_potential_shifted_by_eV": {"-0.2": 2.5, "-0.1": 2.53, "+0.1": 3.59, "+0.2": 4.27}, "percent_in_the_up_spin": 36, "conductivity_over_the_bulk's_if_all_states_had_one_lifetime": 2.91}}, "density_of_states_at_the_chemical_potential_per_eV_and_atom_of_the_conductor": 0.526, "the_bulk's_density_of_states": 0.234, "work_function_eV": 3.55, "excess_energy_eV_per_atom": 1.883, "excess_energy_per_nominal_surface_J_m2": 2.64, "moments_in_the_atoms'_spheres_muB": {"least": -0.02, "most": 0.74, "sum": 1.44}}, "PBEsol": {"lengths_scaled_by": 0.9988, "ballistic_conductance_along": {"[100]": {"in_quanta_of_2e2_over_h": 3.49, "per_area_of_the_cross_section_per_fOhm_m2": 1.54, "the_bulk's_per_fOhm_m2": 0.493, "over_the_bulk's": 3.13, "quanta_with_the_chemical_potential_shifted_by_eV": {"-0.2": 3.17, "-0.1": 3.41, "+0.1": 3.42, "+0.2": 2.99}, "percent_in_the_up_spin": 43, "conductivity_over_the_bulk's_if_all_states_had_one_lifetime": 2.95}}, "density_of_states_at_the_chemical_potential_per_eV_and_atom_of_the_conductor": 1.13, "the_bulk's_density_of_states": 0.255, "work_function_eV": 3.89, "excess_energy_eV_per_atom": 1.97, "excess_energy_per_nominal_surface_J_m2": 2.77, "moments_in_the_atoms'_spheres_muB": {"least": -0.01, "most": 0.32, "sum": 0.62}}, "RPBE": {"lengths_scaled_by": 1.0128, "ballistic_conductance_along": {"[100]": {"in_quanta_of_2e2_over_h": 3.46, "per_area_of_the_cross_section_per_fOhm_m2": 1.49, "the_bulk's_per_fOhm_m2": 0.478, "over_the_bulk's": 3.12, "quanta_with_the_chemical_potential_shifted_by_eV": {"-0.2": 3.07, "-0.1": 3.25, "+0.1": 3.3, "+0.2": 2.63}, "percent_in_the_up_spin": 43, "conductivity_over_the_bulk's_if_all_states_had_one_lifetime": 2.94}}, "density_of_states_at_the_chemical_potential_per_eV_and_atom_of_the_conductor": 1.26, "the_bulk's_density_of_states": 0.265, "work_function_eV": 3.71, "excess_energy_eV_per_atom": 1.632, "excess_energy_per_nominal_surface_J_m2": 2.23, "moments_in_the_atoms'_spheres_muB": {"least": -0.01, "most": 0.4, "sum": 0.78}}, "PBEsol+SOC": {"no_result": "It's magnetic in PBEsol, and we added spin–orbit coupling only where there are no moments."}}, "agreement_on_the_conductance_per_area": {"[100]": {"range_across_methods_as_percent_of_their_mean": 18, "it_is": "above the bulk's in every method"}}, "inside_the_wire": {"about": "In r²SCAN. The shares of the conductance along [100] weigh each state by its projections on the atoms' spheres, which favour d orbitals.", "a_bond_joins_atoms_of_the_ideal_cut_within_A": 3.18, "percent_of_the_bulk's_bonds_lost": 50, "mean_change_in_a_bond's_length_percent": -3.6, "widest_distance_across_between_nuclei_A": 2.9, "percent_of_atoms_that_lost_a_bond": 100, "percent_of_the_conductance_on_those": 100}, "structure_in_r²SCAN": {"repeat_A": [[3.076, 0.0, 0.0]], "currents'_directions": {"[100]": [1.0, 0.0, 0.0]}, "atoms_A": [["Al", 0.001, 3.525, 4.675], ["Ru", 1.538, 4.803, 6.105], ["Ru", 1.538, 2.247, 6.105], ["Al", -0.001, 3.525, 7.536]], "their_moments_muB": [-0.02, 0.74, 0.74, -0.02]}, "notes_on_the_results": {"doubts": ["It has moments in r²SCAN, unlike the bulk in these runs. r²SCAN tends to overestimate a metal's moments, so they may be too large or spurious.", "The methods differ by over half on the largest moment, which is part of their spread.", "In r²SCAN two starts ended in different states of the spins, and this is the lowest that we found."]}, "run_times": ["r²SCAN relaxation of a bulk crystal, in VASP, 4 runs (2 to 5 atoms): 24 to 888 s each on 16 vCPUs (AMD EPYC, Intel Xeon).", "r²SCAN bands of a bulk crystal, in VASP (5 atoms): 6,323 s on 32 vCPUs (AMD EPYC).", "PBEsol relaxation of a bulk crystal, in VASP, 4 runs (2 to 5 atoms): 9 to 304 s each on 16 vCPUs (AMD EPYC, Intel Xeon).", "PBEsol bands of a bulk crystal, in VASP (5 atoms): 2,374 s on 32 vCPUs (AMD EPYC).", "RPBE relaxation of a bulk crystal, in VASP, 4 runs (2 to 5 atoms): 18 to 398 s each on 16 vCPUs (AMD EPYC, Intel Xeon).", "RPBE bands of a bulk crystal, in VASP (5 atoms): 2,535 s on 32 vCPUs (AMD EPYC).", "PBEsol bands with spin–orbit coupling of a bulk crystal, in VASP (5 atoms): 25,404 s on 32 vCPUs (AMD EPYC).", "PBEsol relaxation of a wire, in VASP, 2 runs (4 atoms): 38 to 52 s each on 16 vCPUs (Intel Xeon).", "r²SCAN relaxation of a wire, in VASP (4 atoms): 156 s on 16 vCPUs (AMD EPYC).", "r²SCAN single point of a wire, in VASP, 5 runs (4 atoms): 66 to 664 s each on 16 vCPUs (AMD EPYC, Intel Xeon).", "r²SCAN bands of a wire, in VASP (4 atoms): 316 s on 16 vCPUs (AMD EPYC).", "r²SCAN single point of a bulk crystal, in VASP, 2 runs (2 to 5 atoms): 54 to 1,617 s each on 16 vCPUs (AMD EPYC, Intel Xeon).", "PBEsol bands of a wire, in VASP, 2 runs (4 atoms): 152 to 211 s each on 16 vCPUs (AMD EPYC).", "PBEsol single point of a bulk crystal, in VASP, 2 runs (2 to 5 atoms): 17 to 467 s each on 16 vCPUs (AMD EPYC, Intel Xeon).", "RPBE bands of a wire, in VASP, 2 runs (4 atoms): 141 to 319 s each on 16 vCPUs (AMD EPYC, Intel Xeon).", "RPBE single point of a bulk crystal, in VASP, 2 runs (2 to 5 atoms): 26 to 1,191 s each on 16 vCPUs (AMD EPYC, Intel Xeon).", "PBEsol bands with spin–orbit coupling of a wire, in VASP (4 atoms): 547 s on 16 vCPUs (AMD EPYC).", "r²SCAN relaxation and then bands of a wire, in VASP (4 atoms): 2,405 s on 16 vCPUs (Intel Xeon).", "PBEsol single point of a wire, in VASP (4 atoms): 36 s on 16 vCPUs (Intel Xeon).", "RPBE single point of a wire, in VASP (4 atoms): 35 s on 16 vCPUs (Intel Xeon)."]}